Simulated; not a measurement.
{"material": "Cr(110) on Mg-ended MgB₂(0001) (aluminium diboride structure)", "family": "metal films on ceramics with which they would react", "design": {"metal": "Cr(110)", "substrate": "MgB2(0001):Mg"}, "interface": "Cr(110) on Mg-ended MgB₂(0001) (aluminium diboride structure)", "metal_structure": "bcc", "model": "A clean film on a clean face, at 0 K. It is strained to a common cell with at least six of its atoms to a layer, and never to a smaller one or a multiple of that, even where the two lattices match, so it usually meets the face at many different sites. The work of adhesion is the work to part them, or twice the metal's surface energy if that is less. The contact angle follows from it by the Young–Dupré equation.", "method": "r²SCAN+rVV10 with PAW at 450 eV, in our DFT code. The learned potential PET-MAD searched for the face's reconstruction and the film's placing, and DFT relaxed the lowest that it found, with the ceramic's lower half held and the film's outer layers rigid. There is no dipole correction. Each material's crystal and surface energy, and an insulator's band edges, were calculated once beforehand, and aren't among this design's timed runs.", "check_against_measurements": {"summary": "This method failed its check. On 45 pairs that would react, changes in the work of adhesion were 1.3 J/m² from those of liquid drops, mostly read at second hand, where 0.45 was allowed and predicting none gives 0.94. Under half of the large changes had the right sign. The drops' works were divided by 0.78, for temperature. A real drop lies on the products of its reaction, while this film lies on the unreacted crystal. The angle was not scored, and the height and any barrier are unchecked.", "properties": {}}, "known_limit": "The work to part is the strained film's, while the metal's surface energy is the unstrained one. The contact angle, the cap on the work of adhesion and any interface energy therefore mix the two, and may be biased where the strain changes the film's area by over 5%, as it does in this cell. The size of that bias wasn't calculated.", "warnings": ["This face's ending names its highest atoms, or an ionic crystal's highest cation, which needn't make up its whole outer plane.", "This method makes chromium far too magnetic, with 2.4 to 2.8 μB inside test films and a lattice constant of 2.945 Å in our DFT code, and 2.7 μB and 2.950 Å for the crystal in VASP, against a measured 0.62 μB and 2.884 Å (as quoted by Harris-Lee et al. 2021, arXiv:2103.02532). Held nonmagnetic, in cells of other strains, its surface energy was a quarter higher, and its work to part about 0.1 J/m² higher on three oxides and 1.0 higher on one nitride. So its values needn't be real chromium's.", "The pair was screened for reactions by a potential with no spin, which can miss this metal's."], "work_of_adhesion_J_per_m2": 2.93, "work_to_part_J_per_m2": 2.93, "work_to_part_before_sides_relax_J_per_m2": 2.97, "work_to_part_by_PET_MAD_J_per_m2": 2.82, "given_back_as_sides_relax_J_per_m2": {"film": 0.02, "ceramic": 0.01}, "contact_angle_degrees": 94, "metal_surface_energy_J_per_m2": 3.13, "ceramic_surface_energy_mean_of_both_faces_J_per_m2": 2.31, "first_layer_above_highest_ceramic_atom_angstrom": 2.48, "first_layer_to_nearest_ceramic_atom": {"Cr–Mg": {"least_angstrom": 2.71, "mean_angstrom": 2.8, "film_atoms": 12, "film_atoms_near_the_least": 12, "near_means_within_angstrom": 0.35}, "Cr–B": {"least_angstrom": 4.18, "mean_angstrom": 4.29, "film_atoms": 12, "film_atoms_near_the_least": 12, "near_means_within_angstrom": 0.35}}, "in_the_top_angstrom_of_a_cell_of_the_bare_face": "1 Mg", "area_angstrom2": 81.5, "film_principal_strains": [0.063, 0.0416], "angle_as_laid_between_film_shortest_in_plane_bond_and_face_shortest_repeat_degrees": 19.1, "k_mesh": [5, 2, 1], "crystals": ["MgB₂ is indexed in P6/mmm, with a = 3.067 Å, c = 3.504 Å, as DFT relaxed it. It started from the Crystallography Open Database's entry 1000026, which PET-MAD relaxed first."], "structure_relaxed_by_PET_MAD": {"cell_angstrom": [[4.601, -2.657, 0.0], [7.669, 13.283, 0.0], [0.0, 0.0, 27.848]], "elements": ["Mg", "Mg", "Mg", "Mg", "Mg", "Mg", "Mg", "Mg", "Mg", "Mg", "B", "B", "B", "B", "B", "B", "B", "B", "B", "B", "B", "B", "B", "B", "B", "B", "B", "B", "B", "B", "Mg", "Mg", "Mg", "Mg", "Mg", "Mg", "Mg", "Mg", "Mg", "Mg", "B", "B", "B", "B", "B", "B", "B", "B", "B", "B", "B", "B", "B", "B", "B", "B", "B", "B", "B", "B", "Mg", "Mg", "Mg", "Mg", "Mg", "Mg", "Mg", "Mg", "Mg", "Mg", "B", "B", "B", "B", "B", "B", "B", "B", "B", "B", "B", "B", "B", "B", "B", "B", "B", "B", "B", "B", "Cr", "Cr", "Cr", "Cr", "Cr", "Cr", "Cr", "Cr", "Cr", "Cr", "Cr", "Cr", "Cr", "Cr", "Cr", "Cr", "Cr", "Cr", "Cr", "Cr", "Cr", "Cr", "Cr", "Cr", "Cr", "Cr", "Cr", "Cr", "Cr", "Cr", "Cr", "Cr", "Cr", "Cr", "Cr", "Cr", "Cr", "Cr", "Cr", "Cr", "Cr", "Cr", "Cr", "Cr", "Cr", "Cr", "Cr", "Cr"], "positions_angstrom": [[6.208, 10.594, 14.132], [9.192, 10.533, 14.143], [4.538, 7.983, 14.141], [7.674, 7.951, 14.154], [3.057, 5.22, 14.143], [6.131, 5.394, 14.159], [1.539, 2.638, 14.154], [4.674, 2.625, 14.132], [7.665, 13.363, 14.159], [3.005, 0.014, 14.141], [7.662, 6.195, 12.438], [6.132, 8.845, 12.442], [6.142, 3.54, 12.445], [4.59, 6.194, 12.449], [4.598, 0.875, 12.442], [3.077, 3.523, 12.437], [10.725, 11.508, 12.449], [1.527, 0.882, 12.438], [9.212, 8.836, 12.437], [7.676, 11.509, 12.445], [9.206, 7.079, 12.444], [7.674, 9.727, 12.433], [7.658, 4.418, 12.447], [6.123, 7.088, 12.438], [6.14, 1.757, 12.433], [4.608, 4.419, 12.449], [4.59, -0.882, 12.438], [3.071, 1.766, 12.444], [10.743, 9.732, 12.449], [1.523, -0.895, 12.447], [6.138, 10.624, 10.704], [9.203, 10.623, 10.706], [4.596, 7.969, 10.704], [7.668, 7.967, 10.702], [3.068, 5.31, 10.706], [6.132, 5.314, 10.706], [1.533, 2.654, 10.702], [4.605, 2.654, 10.704], [-0.003, 0.0, 10.706], [3.062, -0.001, 10.704], [7.669, 6.199, 8.992], [6.135, 8.855, 8.992], [6.135, 3.542, 8.992], [4.601, 6.199, 8.992], [4.601, 0.886, 8.992], [3.068, 3.542, 8.992], [3.068, -1.771, 8.992], [1.534, 0.886, 8.992], [9.202, 8.855, 8.992], [7.669, 11.512, 8.992], [9.202, 7.084, 8.992], [7.669, 9.741, 8.992], [7.669, 4.428, 8.992], [6.135, 7.084, 8.992], [6.135, 1.771, 8.992], [4.601, 4.428, 8.992], [4.601, -0.886, 8.992], [3.068, 1.771, 8.992], [10.736, 9.741, 8.992], [1.534, -0.886, 8.992], [6.141, 10.625, 7.206], [9.208, 10.625, 7.206], [4.607, 7.968, 7.206], [7.675, 7.968, 7.206], [3.073, 5.312, 7.206], [6.141, 5.312, 7.206], [1.54, 2.655, 7.206], [4.607, 2.655, 7.206], [0.006, -0.001, 7.206], [3.073, -0.001, 7.206], [7.671, 6.194, 5.5], [6.137, 8.85, 5.5], [6.137, 3.537, 5.5], [4.603, 6.194, 5.5], [4.603, 0.88, 5.5], [3.069, 3.537, 5.5], [10.738, 11.507, 5.5], [1.536, 0.88, 5.5], [9.204, 8.85, 5.5], [7.671, 11.507, 5.5], [9.217, 7.087, 5.5], [7.684, 9.744, 5.5], [7.684, 4.431, 5.5], [6.15, 7.087, 5.5], [6.15, 1.774, 5.5], [4.616, 4.431, 5.5], [4.616, -0.882, 5.5], [3.082, 1.774, 5.5], [10.751, 9.744, 5.5], [1.548, -0.882, 5.5], [11.848, 12.965, 16.566], [12.0, 9.678, 16.615], [15.782, 13.443, 16.57], [15.488, 19.721, 16.555], [15.659, 16.742, 16.625], [19.81, 20.003, 16.558], [13.955, 11.751, 16.555], [9.524, 11.429, 16.625], [13.675, 14.69, 16.558], [17.983, 18.278, 16.566], [13.533, 17.648, 16.615], [17.316, 21.412, 16.57], [13.814, 13.216, 18.44], [14.088, 10.165, 18.388], [13.546, 16.268, 18.384], [17.649, 19.852, 18.388], [17.921, 16.736, 18.373], [17.384, 22.965, 18.373], [11.786, 11.423, 18.373], [19.68, 21.581, 18.384], [11.514, 14.538, 18.388], [15.622, 18.134, 18.388], [15.85, 14.995, 18.373], [15.348, 21.186, 18.44], [11.64, 12.988, 20.266], [11.896, 9.889, 20.266], [15.986, 13.431, 20.266], [15.474, 19.63, 20.266], [15.73, 16.53, 20.266], [19.82, 20.072, 20.266], [13.941, 11.66, 20.266], [9.595, 11.217, 20.266], [13.685, 14.759, 20.266], [17.775, 18.301, 20.266], [13.43, 17.858, 20.266], [17.52, 21.4, 20.266], [13.813, 13.21, 22.348], [14.069, 10.11, 22.348], [13.557, 16.309, 22.348], [17.647, 19.851, 22.348], [17.903, 16.752, 22.348], [17.392, 22.95, 22.348], [11.768, 11.438, 22.348], [19.692, 21.622, 22.348], [11.512, 14.538, 22.348], [15.602, 18.08, 22.348], [15.858, 14.98, 22.348], [15.347, 21.179, 22.348]]}, "structure_relaxed_by_DFT": {"cell_angstrom": [[4.601, -2.657, 0.0], [7.669, 13.283, 0.0], [0.0, 0.0, 27.848]], "elements": ["Mg", "Mg", "Mg", "Mg", "Mg", "Mg", "Mg", "Mg", "Mg", "Mg", "B", "B", "B", "B", "B", "B", "B", "B", "B", "B", "B", "B", "B", "B", "B", "B", "B", "B", "B", "B", "Mg", "Mg", "Mg", "Mg", "Mg", "Mg", "Mg", "Mg", "Mg", "Mg", "B", "B", "B", "B", "B", "B", "B", "B", "B", "B", "B", "B", "B", "B", "B", "B", "B", "B", "B", "B", "Mg", "Mg", "Mg", "Mg", "Mg", "Mg", "Mg", "Mg", "Mg", "Mg", "B", "B", "B", "B", "B", "B", "B", "B", "B", "B", "B", "B", "B", "B", "B", "B", "B", "B", "B", "B", "Cr", "Cr", "Cr", "Cr", "Cr", "Cr", "Cr", "Cr", "Cr", "Cr", "Cr", "Cr", "Cr", "Cr", "Cr", "Cr", "Cr", "Cr", "Cr", "Cr", "Cr", "Cr", "Cr", "Cr", "Cr", "Cr", "Cr", "Cr", "Cr", "Cr", "Cr", "Cr", "Cr", "Cr", "Cr", "Cr", "Cr", "Cr", "Cr", "Cr", "Cr", "Cr", "Cr", "Cr", "Cr", "Cr", "Cr", "Cr"], "positions_angstrom": [[6.181, 10.624, 14.133], [9.191, 10.576, 14.136], [4.561, 7.972, 14.133], [7.671, 7.959, 14.198], [3.056, 5.263, 14.136], [6.136, 5.366, 14.146], [1.536, 2.646, 14.198], [4.648, 2.654, 14.133], [7.67, 13.336, 14.146], [3.027, 0.002, 14.133], [7.667, 6.201, 12.469], [6.134, 8.852, 12.465], [6.138, 3.542, 12.463], [4.597, 6.199, 12.465], [4.601, 0.882, 12.465], [3.072, 3.533, 12.466], [10.732, 11.512, 12.465], [1.532, 0.888, 12.469], [9.207, 8.846, 12.466], [7.672, 11.512, 12.463], [9.204, 7.084, 12.466], [7.67, 9.734, 12.468], [7.664, 4.426, 12.463], [6.13, 7.09, 12.467], [6.136, 1.764, 12.468], [4.604, 4.425, 12.465], [4.597, -0.88, 12.467], [3.069, 1.771, 12.466], [10.739, 9.738, 12.465], [1.529, -0.887, 12.463], [6.136, 10.624, 10.722], [9.203, 10.625, 10.722], [4.6, 7.97, 10.722], [7.669, 7.969, 10.725], [3.068, 5.312, 10.722], [6.134, 5.313, 10.723], [1.534, 2.656, 10.725], [4.602, 2.655, 10.722], [-0.001, -0.0, 10.723], [3.066, 0.0, 10.722], [7.669, 6.199, 8.992], [6.135, 8.855, 8.992], [6.135, 3.542, 8.992], [4.601, 6.199, 8.992], [4.601, 0.886, 8.992], [3.068, 3.542, 8.992], [3.068, -1.771, 8.992], [1.534, 0.886, 8.992], [9.202, 8.855, 8.992], [7.669, 11.512, 8.992], [9.202, 7.084, 8.992], [7.669, 9.741, 8.992], [7.669, 4.428, 8.992], [6.135, 7.084, 8.992], [6.135, 1.771, 8.992], [4.601, 4.428, 8.992], [4.601, -0.886, 8.992], [3.068, 1.771, 8.992], [10.736, 9.741, 8.992], [1.534, -0.886, 8.992], [6.141, 10.625, 7.206], [9.208, 10.625, 7.206], [4.607, 7.968, 7.206], [7.675, 7.968, 7.206], [3.073, 5.312, 7.206], [6.141, 5.312, 7.206], [1.54, 2.655, 7.206], [4.607, 2.655, 7.206], [0.006, -0.001, 7.206], [3.073, -0.001, 7.206], [7.671, 6.194, 5.5], [6.137, 8.85, 5.5], [6.137, 3.537, 5.5], [4.603, 6.194, 5.5], [4.603, 0.88, 5.5], [3.069, 3.537, 5.5], [10.738, 11.507, 5.5], [1.536, 0.88, 5.5], [9.204, 8.85, 5.5], [7.671, 11.507, 5.5], [9.217, 7.087, 5.5], [7.684, 9.744, 5.5], [7.684, 4.431, 5.5], [6.15, 7.087, 5.5], [6.15, 1.774, 5.5], [4.616, 4.431, 5.5], [4.616, -0.882, 5.5], [3.082, 1.774, 5.5], [10.751, 9.744, 5.5], [1.548, -0.882, 5.5], [11.707, 12.977, 16.681], [11.873, 9.843, 16.711], [15.927, 13.449, 16.688], [15.487, 19.6, 16.647], [15.776, 16.579, 16.72], [19.816, 20.123, 16.651], [13.954, 11.631, 16.647], [9.641, 11.266, 16.72], [13.681, 14.81, 16.651], [17.842, 18.29, 16.681], [13.407, 17.813, 16.711], [17.461, 21.419, 16.688], [13.818, 13.215, 18.74], [14.083, 10.118, 18.749], [13.557, 16.313, 18.751], [17.653, 19.856, 18.739], [17.923, 16.755, 18.75], [17.387, 22.956, 18.752], [11.788, 11.442, 18.75], [19.692, 21.626, 18.751], [11.518, 14.542, 18.739], [15.617, 18.087, 18.749], [15.853, 14.987, 18.752], [15.352, 21.185, 18.74], [11.646, 12.993, 20.8], [11.902, 9.894, 20.8], [15.992, 13.436, 20.8], [15.481, 19.635, 20.8], [15.736, 16.535, 20.8], [19.826, 20.077, 20.8], [13.947, 11.665, 20.8], [9.602, 11.222, 20.8], [13.692, 14.764, 20.8], [17.782, 18.306, 20.8], [13.436, 17.864, 20.8], [17.526, 21.406, 20.8], [13.819, 13.215, 22.882], [14.075, 10.115, 22.882], [13.564, 16.314, 22.882], [17.654, 19.856, 22.882], [17.909, 16.757, 22.882], [17.398, 22.955, 22.882], [11.774, 11.444, 22.882], [19.699, 21.627, 22.882], [11.519, 14.543, 22.882], [15.609, 18.085, 22.882], [15.864, 14.986, 22.882], [15.353, 21.184, 22.882]]}, "notes_on_the_results": {"warnings": ["By PET-MAD's energies of known phases, these two would react, by 0.33 eV an atom. This is their contact before any new phase has grown."]}, "run_times": ["search of a film's placings with PET-MAD (138 atoms): 69 s on 16 vCPUs (AMD EPYC).", "r²SCAN+rVV10 relaxation of a slab in our DFT code (138 atoms): 481 s on 60 vCPUs (AMD EPYC).", "r²SCAN+rVV10 relaxation of a slab in our DFT code, 5 runs (48 to 90 atoms): 106 to 212 s each on 16 vCPUs (AMD EPYC, Intel Xeon)."]}